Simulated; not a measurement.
{"formula": "VFe2Pd6", "space_group": "Fmmm", "property": "magnetic ground state among collinear orders", "method": {"name": "r²SCAN", "program": "dft", "known_error": "On metals of V to Ni other than oxides and halides in our tests, it told rightly whether a magnet has a net moment or is an antiferromagnet in 82 of 96, made strong magnets' net moments 14% too large on average, and gave moments to 13 of 22 that have no magnetic order. Its competing phases and elements may have used any of our builds. Put on one zero, their energies agreed within 0.13 meV per atom in nine of ten, but about one magnetic run in fifty ended in another state."}, "notes": ["The moments are spins alone, and a site's is that within a sphere whose radius is about 0.4 of its atom's shortest bond.", "A label such as Pd1 counts that element's sites, in the structure's order.", "Moments that are too large can reverse the polarisation's sign, as they do in iron.", "In our tests r²SCAN made most magnetic metals' net moments too large, a few by over half. A weak moment can be several times too large, and even a large one may not be real."], "caution": "Some of these results are doubtful; see the notes after them.", "values": {"magnetic_order": "ferrimagnetic", "kind_of_order_is_decided_in_this_method": true, "net_moment_μB_per_formula_unit": 5.67, "magnetisation_T": 0.51, "site_moments_μB": {"V": -1.79, "Fe": 3.36, "Pd1": 0.16, "Pd2": 0.22}, "spin_polarisation_at_fermi_level_percent": -48, "list_of_orders": [{"order": "the ground state's order (spins opposed in all of the Fe–V pairs at 2.74 Å, none of the Fe–Fe pairs at 2.82 Å, all of the Fe–V pairs at 3.95 Å and all at 5.92 Å)", "energy_meV_per_magnetic_atom": 0}, {"order": "spins opposed in all of the Fe–V pairs at 2.74 Å, none of the Fe–Fe pairs at 2.82 Å, all of the Fe–V pairs at 3.95 Å and none at 5.92 Å", "energy_meV_per_magnetic_atom": 38}, {"order": "spins opposed in all of the Fe–V pairs at 2.74 Å, all of the Fe–Fe pairs at 2.82 Å, none of the Fe–V pairs at 3.95 Å and all at 5.92 Å", "energy_meV_per_magnetic_atom": 57}]}, "structure": {"cell": {"a": 3.902, "b": 11.213, "c": 11.736}, "sites": [["V", "4a", 0, 0, 0], ["Fe", "8i", 0, 0, 0.3367], ["Pd", "8h", 0, 0.3407, 0], ["Pd", "16m", 0, 0.1568, 0.1675]], "relaxed_in": "r²SCAN", "starting_structure": "a calculated one from the Alexandria database"}, "ground_state": {"method": "r²SCAN", "program": "dft", "energy_above_hull_meV_per_atom": 0}, "notes_on_the_results": {"notes": ["By their coarse meshes of k-points, the list's energies can be several meV off.", "The polarisation is averaged over about 0.1 eV, and is negative since it favours the minority spin.", "Spins are opposed in all of the Fe–V pairs at 2.74 Å and in none of the Fe–Fe pairs at 2.82 Å.", "This is the lowest state found from 13 collinear starts. The list's distances and energies, per V or Fe atom, are from rougher runs with fewer k-points, on the structure relaxed from parallel spins. Some spins of a parallel start turned over by themselves, so there is no relaxed parallel state to compare with. The list leaves out further states, from +69 up."]}}